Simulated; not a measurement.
{"formula": "Ba2CuF6", "space_group": "I4/mmm", "property": "orbital make-up of the electronic states", "method": {"name": "r²SCAN, with Löwdin's projections of the states", "program": "our DFT code", "known_error": "In our tests on 61 crystals, our DFT code and VASP agreed within 0.05 eV on a centre and 1 point on a share nine times in ten, but another choice of orbitals often changes a share by 10 to 60% of itself, and typically moves a centre by 0.1 eV, or by 0.3 for an early metal's d and 0.7 for a metal's p."}, "notes": ["Our DFT code projects the states on free atoms' orbitals, made orthogonal by Löwdin's method, and our own script averages over energy, so counts and shares are approximate.", "A shell's centre is the mean energy of the middle 80% of its filled states, over all its element's atoms, and its marks are the means around their 10% and 90% points. Its count includes its share of the bonds, so a formally empty shell has one too.", "What a shell has below the lowest energy that is counted, as in the 2s bands of N, O and F, is left out, so its count can be short.", "Energies are from the valence-band top, and states are counted down to −12 eV, or −17 for Ba 5p. A shell may have gaps between its marks, so its centre is a mean and needn't be a level. Weight in a distant band can pull a mark far out, and the centre too.", "The shares of the highest filled and the lowest empty state are means over any states that are degenerate with them. Those within 0.3 eV can differ, since a flatter band nearby can outweigh that state.", "The rest of the states lies in shells that aren't named, such as most elements' outer s, or in no orbital, as between the atoms. Most metals' empty p shells aren't projected on, so their neighbours' counts and shares take in part of that weight.", "The empty d shell of Ba is projected on for the shares, and not for the counts.", "The d shell of Ba is wide enough to take in part of the neighbours' states, so its weight in the filled states can be too high.", "These states are calculated without spin–orbit coupling, which would split Ba 5p.", "The remaining notes are on the crystal's structure and ground state.", "A measured crystal that otherwise matches it is reported with a distortion to a lower symmetry, which the calculated one lacks.", "A real form can lie above another if it is made at high pressure or temperature. DFT can also misrank two forms, as r²SCAN puts rutile above anatase, and hcp Co above bcc.", "r²SCAN can choose the wrong magnetic order, or give one to a crystal that really has none."], "caution": "The crystal's structure or ground state is in some doubt; see the notes after the results.", "structure": {"cell": {"a": 4.181, "c": 15.354}, "sites": [["Ba", "4e", 0, 0, 0.352], ["Cu", "2a", 0, 0, 0], ["F", "4c", 0, 0.5, 0], ["F", "4d", 0, 0.5, 0.25], ["F", "4e", 0, 0, 0.1206]], "relaxed_in": "r²SCAN", "starting_structure": "a calculated one from the Materials Project"}, "values": {"filled_shells": {"Ba 5p": {"electrons_per_atom": 5.9, "centre_eV": -11.41, "lower_mark_eV": -11.6, "upper_mark_eV": -10.3}, "Cu 3d": {"electrons_per_atom": 9.1, "centre_eV": -2.61, "lower_mark_eV": -5.7, "upper_mark_eV": -1.1}, "F 2p": {"electrons_per_atom": 5.8, "centre_eV": -4.23, "lower_mark_eV": -5.9, "upper_mark_eV": -2.9}}, "shares_within_0.3_eV_of_the_valence_band_top_percent": {"Cu 3d": 71, "F 2p": 27, "the rest": 1}, "shares_within_0.3_eV_of_the_conduction_band_bottom_percent": {"Cu 3d": 73, "F 2p": 21, "the rest": 5}, "shares_of_the_highest_filled_state_percent": {"Cu 3d": 69, "F 2p": 30, "the rest": 1}, "shares_of_the_lowest_empty_state_percent": {"Cu 3d": 74, "F 2p": 19, "Ba 5d": 1, "the rest": 6}}, "ground_state": {"method": "r²SCAN", "program": "our DFT code", "energy_above_hull_meV_per_atom": 12, "magnetic_order": "antiferromagnetic"}, "notes_on_the_results": {"notes": ["The highest energy at which Ba 5p holds most of the states is −11.07 eV, and the next band begins 4.00 eV above that.", "The remaining notes are on the crystal's structure and ground state.", "The crystal lies 12 meV per atom above another structure of this formula, a measured one (COD 7221242) in space group Cmce.", "Without a U, the gap in r²SCAN of a compound with moments on an open d shell can be several times too narrow."]}, "run_times": {"this_property": ["Our DFT code, r²SCAN single point with density of states, 2 runs (18 atoms, 196 k-points, 1,372-point k-mesh for the density of states, spin-polarised): 1.9 to 2.5 min each on 16 vCPUs (AMD EPYC).", "Of these, the runs added for the analysis of the shells (methods run: r²SCAN) used 40 vCPU-minutes.", "Of these, the runs added for the analysis of the band edges (methods run: r²SCAN) used 30 vCPU-minutes.", "A calculation may also rest on runs that weren't added for it."]}}